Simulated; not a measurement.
{"formula": "Ba9Nb10O30", "space_group": "P-1", "property": "Bader charges", "method": {"name": "r²SCAN, with Bader's analysis of the density", "program": "our DFT code", "known_error": "In our tests on over 100 crystals, our DFT code's and VASP's mean charges of an element differed by 0.01 e in the median, and by about 0.3 e at most, in perchlorates, where our DFT code's match a calculation with all the electrons."}, "notes": ["A Bader charge is not an oxidation state: in a salt it's usually smaller, and in an alloy it also counts how the atoms share the space.", "Our own script averages the atoms' charges, and gives any maximum of the density on a bond between two like atoms of a non-metal or metalloid to those atoms.", "Electrons between the atoms, as in an electride, count as an atom's unless the density has a maximum there."], "structure": {"cell": {"a": 9.123, "b": 9.121, "c": 9.128, "alpha": 101.53, "beta": 113.55, "gamma": 90.03}, "sites": [["Ba", "1a", 0, 0, 0], ["Ba", "2i", 0.1978, 0.1052, 0.5001], ["Ba", "2i", 0.1984, 0.5984, 0.9946], ["Ba", "2i", 0.395, 0.6976, 0.4994], ["Ba", "2i", 0.3989, 0.1999, 0.0001], ["Nb", "2i", 0.0003, 0.2527, 0.7474], ["Nb", "2i", 0.1968, 0.8457, 0.746], ["Nb", "2i", 0.1979, 0.3526, 0.2529], ["Nb", "2i", 0.396, 0.4511, 0.7472], ["Nb", "2i", 0.4, 0.9497, 0.2499], ["O", "1e", 0.5, 0.5, 0], ["O", "1f", 0.5, 0, 0.5], ["O", "2i", 0.0005, 0.2466, 0.247], ["O", "2i", 0.0999, 0.0498, 0.7498], ["O", "2i", 0.1, 0.3003, 0.0001], ["O", "2i", 0.1011, 0.8047, 0.4997], ["O", "2i", 0.1016, 0.5511, 0.2462], ["O", "2i", 0.2, 0.8503, 0.25], ["O", "2i", 0.2033, 0.3477, 0.7536], ["O", "2i", 0.3004, 0.15, 0.2502], ["O", "2i", 0.2997, 0.8996, 0.9998], ["O", "2i", 0.3052, 0.3991, 0.5], ["O", "2i", 0.3045, 0.6526, 0.7532], ["O", "2i", 0.3999, 0.45, 0.2498], ["O", "2i", 0.3998, 0.9503, 0.7496], ["O", "2i", 0.4998, 0.7501, 0.2501]], "relaxed_in": "r²SCAN", "starting_structure": "a calculated one from the Materials Project"}, "values": {"mean_charges_e": {"Ba": 1.57, "Nb": 2.55, "O": -1.32}, "mean_basin_volumes_Å3": {"Ba": 21.1, "Nb": 9.8, "O": 12.9}}, "ground_state": {"method": "r²SCAN", "program": "our DFT code", "energy_above_hull_meV_per_atom": 0, "magnetic_order": "none"}, "run_times": {"this_property": ["Our DFT code, r²SCAN single point with Bader charges (49 atoms, 150 k-points): 96 s on 16 vCPUs (AMD EPYC)."]}}